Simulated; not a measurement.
{"formula": "PtPTe", "space_group": "Pbcn", "property": "spin–orbit splittings at the band edges", "method": {"name": "r²SCAN with spin–orbit coupling", "program": "dft", "known_error": "In our tests on 11 semiconductors with no atom heavier than tellurium, r²SCAN's split-off energies were typically 5% under the measured ones (in Carrier and Wei, arXiv:cond-mat/0403409), while its gaps are usually too narrow, and its spin splittings have had only one test against measurement (Sakano et al., arXiv:1205.3005)."}, "notes": ["The bands, and so the gap, were made self-consistent with spin–orbit coupling, with no atom moved.", "The crystal has an inversion, which with time reversal keeps every level twofold, so no band's spins are split.", "Coordinates of k are in the reciprocal axes of the conventional cell.", "The remaining notes are on the crystal's structure and ground state.", "Without spin–orbit coupling, a narrow gap in r²SCAN+rVV10 of a compound of Sb, Te, Hg or Tl can be too wide as well as too narrow."], "structure": {"cell": {"a": 14.835, "b": 6.038, "c": 6.099}, "sites": [["Pt", "8d", 0.1014, 0.2301, 0.1422], ["P", "8d", 0.0729, 0.1158, 0.7879], ["Te", "8d", 0.1539, 0.3692, 0.5268]], "relaxed_in": "r²SCAN+rVV10", "starting_structure": "a guess, made by putting other elements into a known structure and scaling its cell"}, "values": {"r²SCAN_gap_without_the_coupling_eV": 1.2, "r²SCAN_gap_with_the_coupling_eV": 1.15, "valence_top_at": "Γ", "conduction_bottom_at": "near k = (0, 0.12, 0)", "valence_spin_splitting_meV": 0, "valence_spin_splitting_coefficient_α_eV_Å": 0, "conduction_spin_splitting_meV": 0, "conduction_spin_splitting_coefficient_α_eV_Å": 0}, "ground_state": {"method": "r²SCAN+rVV10", "program": "dft", "energy_above_hull_meV_per_atom": 196, "magnetic_order": "none"}, "notes_on_the_results": {"notes": ["Without the coupling, neither edge is a threefold level that lies clear of the other bands, so no split-off energy is given."]}, "run_times": {"this_property": ["r²SCAN single point (24 atoms, 18 k-points): 14 s on 4 vCPUs (AMD EPYC).", "r²SCAN single point (24 atoms, 72 k-points): 14 s on 16 vCPUs (AMD EPYC).", "r²SCAN single point with band energies (24 atoms, 18 k-points, bands at 48 k-points): 15 s on 16 vCPUs (AMD EPYC).", "r²SCAN single point with band energies, 2 runs (24 atoms, 18 k-points): 16 s (bands at 7 k-points) and 20 s (bands at 4 k-points) on 4 vCPUs (AMD EPYC).", "r²SCAN+SOC single point with band energies (24 atoms, 18 k-points, with a search for the band edges over many further k-points): 39 s on 16 vCPUs (AMD EPYC).", "Together these used 21 vCPU-minutes."]}}